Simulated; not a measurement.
{"formula": "NiF2", "space_group": "P4_2/mnm", "property": "relaxed structure and ground state", "method": {"name": "r²SCAN+D3", "program": "dft", "in_general": "The crystal is relaxed with density functional theory in a plane-wave PAW code, using r²SCAN+D3, with spin. That is r²SCAN, a meta-GGA functional, with the D3(BJ) correction for dispersion forces. DFT starts from a learned potential's guess (PET-MAD or PET-OMat) where that lies near the starting structure, and from the starting structure too where the guess goes far. A few collinear magnetic orders are tried wherever a moment survives, and the relaxation keeps the starting symmetry unless such an order lowers it. All this is at 0 K, for perfectly ordered crystals, without zero-point energy, spin–orbit coupling or a Hubbard U. D3 adds an attraction between pairs of atoms, whose strength goes by their elements and their numbers of neighbours. It is used with Becke–Johnson damping and without its three-body term. D4 has one, but its pair terms differ too, since they depend on charges and have other fitted numbers. In the binding between layers, chains or molecules, that difference outweighed the triples in about half of 38 crystals that we compared. For some elements the pairs' strength can change abruptly with the number of neighbours, which put steps of up to 75 meV per atom in the energies of their measured crystals as we scaled the cells. Such steps turned up with Cr, Mn, Fe, Co, Ni, Ge, Mo, Tc, Ru, Pd, In, Sn, W, Re, Tl and Pb, though seldom with some of them."}, "notes": ["The dispersion term of r²SCAN+D3 can change abruptly with an atom's number of neighbours. As we scaled measured crystals' cells, this put steps of up to 15 meV per atom in the energies of some with Ni. We didn't check this crystal or its elements' references for such a step. One could make its cell and energy wrong."], "structure": {"cell": {"a": 4.636, "c": 3.057}, "sites": [["Ni", "2a", 0, 0, 0], ["F", "4f", 0.3027, 0.3027, 0]], "relaxed_in": "r²SCAN+D3", "starting_structure": "a measured one from the Crystallography Open Database", "before_relaxation": {"space_group": "P4_2/mnm", "cell": {"a": 4.65, "c": 3.084}, "sites": [["Ni", "2a", 0, 0, 0], ["F", "4f", 0.3036, 0.3036, 0]]}}, "values": {"volume_Å3_per_atom": 10.95, "density_g_per_cm3": 4.89, "formation_energy_eV_per_atom": -2.243, "band_gap_eV": 3.04, "least_direct_gap_eV": 3.1, "magnetic_order": "antiferromagnetic", "net_spin_moment_μB_per_formula_unit": 0.0, "largest_atomic_spin_moment_μB": 1.7}, "measured": ["Measured at an unlisted temperature: a = 4.650 Å and c = 3.084 Å (Costa et al., Acta Crystallographica B, 1993; COD 2100985). The relaxed volume is 1.5% smaller. In the measured cell, the relaxed fractional coordinates put every atom within 0.01 Å of its measured place."], "notes_on_the_results": {"notes": ["Relaxed NiF₂: space group P4_2/mnm, 6 atoms in the primitive cell, 10.95 Å³ per atom, 4.89 g/cm³", "Neighbours: Ni has 6 F (2 at 1.98 and 4 at 2.00 Å) [NiF₆ octahedron, angles 80 to 100°]. F has 3 Ni (1 at 1.98 and 2 at 2.00 Å). The shortest Ni–Ni distance is 3.06 Å.", "Formation energy: −2.243 eV per atom, from ferromagnetic fcc Ni (space group Fm-3m) and F₂ molecules.", "Magnetism: antiferromagnetic, with no net moment. Spins are parallel out to 3.06 Å, and opposed in all of the Ni–Ni pairs at 3.62 Å and in none at 4.64 Å. The spins form alternating (100) layers, 2.3 Å apart. The moments within atomic spheres, whose radii are about 0.4 of each atom's shortest bond and so grow with it, are Ni ±1.70, F ±0.04 μB.", "This is the lowest state found from ten collinear starts. On the structure relaxed from parallel spins, rougher runs with fewer k-points give the states these energies in meV per Ni, by the share of Ni–Ni pairs that are opposed: this order (none at 3.07 Å, all at 3.62 Å and none at 4.63 Å), −32; half at 3.07 Å, 3/4 at 3.62 Å and 1/4 at 4.63 Å, −26; all at 3.07 Å, half at 3.62 Å and half at 4.63 Å, −18.4; all at 3.07 Å, half at 3.62 Å and none at 4.63 Å, −17.7; parallel, 0. With each relaxed and with the full k-points, this state lies 32 meV per Ni below parallel spins. The list leaves out further states, from −17.2 up.", "Band gap (r²SCAN+D3): 3.04 eV, indirect, from Γ to M. The least direct gap is 3.10 eV, at M."]}, "run_times": {"this_calculation": ["r²SCAN+D3 single point, 16 runs: from 1 s (6 atoms, 90 k-points, light settings) to 15 s (24 atoms, 32 k-points, spin-polarised, light settings) on 4 vCPUs (AMD EPYC), summing to 1.9 min.", "r²SCAN+D3 relaxation (6 atoms, 128 k-points, spin-polarised, 5 steps): 25 s on 4 vCPUs (AMD EPYC).", "r²SCAN+D3 relaxation (6 atoms, 588 k-points, spin-polarised, 4 steps): 31 s on 16 vCPUs (Intel Xeon).", "r²SCAN+D3 single point with band energies, 2 runs (6 atoms, 588 k-points, spin-polarised): 18 s (bands at 24 k-points) and 25 s (bands at 168 k-points) on 4 vCPUs (Intel Xeon).", "s-dftd3, D3 dispersion energies at several volumes (6 atoms): 1 s on 4 vCPUs (Intel Xeon).", "Together these used 21 vCPU-minutes."]}}